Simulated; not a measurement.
{"formula": "Ca3Ga3TaSi2O14", "space_group": "P321", "property": "the electronic and static permittivities, Born charges and optical vibrations at Γ", "method": {"name": "the dielectric response, starting from the crystal as relaxed in r²SCAN+D3", "program": "our DFT code", "run_in": "r²SCAN+D3", "as_run": ["Our DFT code calculated the response to a field and the vibrations at Γ by perturbation theory in r²SCAN+D3, for the relaxed crystal."], "by_quantity": ["birefringence: r²SCAN+D3, of the electrons alone, at long wavelengths; in size", "refractive index: r²SCAN+D3, of the electrons alone, at long wavelengths"], "in_general": "Perturbation theory gives the electronic permittivity and, except in most magnets, the Born charges. Where it can't take the ground state's functional, another stands in. Harmonic vibrations give the ions' part. Against measurements, r²SCAN's electronic permittivity was typically 5% off (HSE06's 2%), at worst 31% high or 66% low, and the top frequency 3%. Across 120 crystals, r²SCAN's static permittivity was typically 4% off below 20, and 21% above. Our DFT code gives the electrons' response and force constants. A repeat uses VASP. Our own scripts take slopes where runs give only forces or Berry phases, impose symmetry and sum rules, find the modes, and apply Gonze and Lee's formulas."}, "notes": ["Our DFT code calculated the response to a field and the vibrations at Γ by perturbation theory in r²SCAN+D3, for the relaxed crystal."], "structure": {"cell": {"a": 8.068, "c": 4.967}, "sites": [["Ca", "3e", 0.4243, 0, 0], ["Ga", "3f", 0.7458, 0, 0.5], ["Ta", "1a", 0, 0, 0], ["Si", "2d", "1/3", "2/3", 0.5515], ["O", "2d", "1/3", "2/3", 0.2302], ["O", "6g", 0.0832, 0.2254, 0.2367], ["O", "6g", 0.1554, 0.6797, 0.6914]], "relaxed_in": "r²SCAN+D3", "starting_structure": "a measured one from the Crystallography Open Database"}, "values": {"electronic_permittivity": 3.28, "static_permittivity": 24.0, "refractive_index": 1.812, "birefringence": 0.07, "lowest_optical_vibration_at_Γ_in_cm⁻¹": 46, "highest_vibration_at_Γ_without_the_longitudinal_shift_in_cm⁻¹": 1002, "highest_vibration_at_Γ_with_the_longitudinal_shift_in_cm⁻¹": 1043}, "notes_on_the_results": {"notes": ["Electronic permittivity ε∞, with the ions held: 3.20 in the plane of a and b and 3.45 along c, with a mean of 3.28. Well below the gap and above the vibrations, the mean gives a refractive index of 1.812, and the birefringence is 0.070, with the higher index for a field along c.", "Born charges in e, as means over directions, with their range over an element's sites: Ca +2.49, Ga +2.97, Ta +5.73, Si +3.10, O −2.18 to −1.80.", "Static permittivity, with the ions free and the cell held: 18.5 in the plane of a and b and 35.0 along c, with a mean of 24.0. Of the 20.7 that the ions add to the mean, 7.62 comes from the vibration at 46 cm⁻¹ (kinetic energy 77% O and 17% Ca) and 6.05 from that at 79 cm⁻¹ (73% Ca and 17% O). The polar vibrations' mean frequency, weighted by what each adds and taken over inverse squares, is 65 cm⁻¹.", "Optical vibrations at Γ, without the longitudinal shift, run from 46 to 1002 cm⁻¹, and number 66. The lowest one's kinetic energy is 77% O and 17% Ca, and the highest one's 57% O and 43% Si. With the field that a long polar wave brings, the highest frequency in any direction is 1043 cm⁻¹."]}, "run_times": {"this_calculation": ["Our DFT code, r²SCAN+D3 DFPT Γ-point phonons, permittivity and Born charges with their ground state (23 atoms, 36 k-points, 6×6×6 k-mesh for the field's response in a reduced basis): 6.0 min on 16 vCPUs (AMD EPYC)."]}}